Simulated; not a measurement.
{"formula": "K2Sb4O11", "space_group": "C2/m", "property": "Mössbauer parameters", "of": {"nucleus": "121Sb"}, "method": {"name": "r²SCAN", "program": "dft", "known_error": "In our tests its isomer shifts missed 16 measured ones by 0.5 mm/s on average, and its quadrupole couplings missed 83 measured ones of various elements, three of them Sb's, by 10% in the median."}, "notes": ["The parameters are for atoms at rest. Velocities are for the γ ray of 37.13 keV. The coupling is eQVzz, for the ground level's tabulated quadrupole moment Q of −543 mb (Stone, IAEA, INDC(NDS)-0833, 2021). A site's number counts its element's sites in the structure's order.", "The isomer shift is against InSb, from the density at the nucleus by a straight line that is fitted to the measured shifts of 16 sites. In our tests that line put InSb itself at +0.47 mm/s, and not at zero. How well it ranks similar crystals hasn't been tested.", "Spin–orbit coupling is left out, which can move the gradients at and beside Sb. In our tests it moved some heavy elements' by next to nothing, and Bi's in Bi₂Se₃ by over half.", "The remaining notes are on the crystal's structure and ground state.", "The gap in r²SCAN is typically 20 to 30% too narrow, by our tests."], "structure": {"cell": {"a": 19.522, "b": 7.572, "c": 7.194, "beta": 94.77}, "sites": [["K", "4i", 0.0132, 0, 0.2623], ["K", "4i", 0.2424, 0, 0.0042], ["Sb", "4i", 0.4244, 0, 0.3842], ["Sb", "4i", 0.4282, 0, 0.9033], ["Sb", "8j", 0.1746, 0.2424, 0.4343], ["O", "4g", 0, 0.3282, 0], ["O", "4i", 0.1615, 0, 0.3534], ["O", "4i", 0.3331, 0, 0.4922], ["O", "4i", 0.3821, 0, 0.1346], ["O", "4i", 0.4765, 0, 0.6557], ["O", "8j", 0.0877, 0.2446, 0.5671], ["O", "8j", 0.1297, 0.3037, 0.1878], ["O", "8j", 0.2355, 0.2116, 0.6674]], "relaxed_in": "r²SCAN", "starting_structure": "a calculated one from the Materials Project"}, "values": {"sites": {"Sb1": {"isomer_shift_mm_per_s": 7.86, "quadrupole_coupling_mm_per_s": 3.46, "Vzz_1e21_V_per_m2": -7.89, "asymmetry": 0.39, "Vzz_axis": "along b"}, "Sb2": {"isomer_shift_mm_per_s": 8.21, "quadrupole_coupling_mm_per_s": -5.04, "Vzz_1e21_V_per_m2": 11.5, "asymmetry": 0.32, "Vzz_axis": "towards a neighbouring O"}, "Sb3": {"isomer_shift_mm_per_s": 8.18, "quadrupole_coupling_mm_per_s": -2.99, "Vzz_1e21_V_per_m2": 6.82, "asymmetry": 0.8, "Vzz_axis": "towards a neighbouring O"}}, "mean_isomer_shift_mm_per_s": 8.11}, "ground_state": {"method": "r²SCAN", "program": "dft", "energy_above_hull_meV_per_atom": 0, "magnetic_order": "none"}, "notes_on_the_results": {"notes": ["By Löwdin's projections, Sb1's valence shell holds 0.99 s and 1.74 p electrons, of which the p orbital along the axis of Vzz holds 0.59 electrons, and the two across it 0.58 each on average; Sb2's valence shell holds 0.98 s and 1.76 p electrons, of which the p orbital along the axis of Vzz holds 0.59 electrons, and the two across it 0.59 each on average; Sb3's valence shell holds 0.98 s and 1.76 p electrons, of which the p orbital along the axis of Vzz holds 0.58 electrons, and the two across it 0.59 each on average. These counts move charge from anions to cations, so they compare only between sites with like neighbours, and to about 0.03 electron. In our tests an imbalance of under 0.2 electron followed the gradient poorly. In a few test crystals an s electron was worth about −19 mm/s of shift, and a p electron +1."]}, "run_times": {"this_property": ["r²SCAN single point with electric field gradients (34 atoms, 80 k-points): 16 s on 16 vCPUs (AMD EPYC).", "r²SCAN single point (34 atoms, 80 k-points): 20 s on 16 vCPUs (AMD EPYC).", "Together these used 9.6 vCPU-minutes."]}}